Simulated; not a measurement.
{"formula": "InTiVF6", "space_group": "C2/c", "property": "magnetic ordering temperature, exchange couplings and magnons", "method": {"name": "r²SCAN+U (U = 1.4 eV on Ti and 1 eV on V) fit to collinear orders' energies, with a classical Monte Carlo", "program": "The DFT code and UppASD 6.0.2", "known_error": "On oxides and fluorides with a U it was mostly too low, and came within a quarter of the measured ordering temperature for 7 of 9 in our first test but only 1 of 11 in a second, where it gave 0.1 to 2 times the measured one, and it was far too high for a ferromagnetic iodide."}, "notes": ["These values belong to the calculated collinear order, which may well not be the real one, and another order would have others.", "The couplings are from the energies of collinear orders, with the relaxed crystal held. 12 runs were made, in cells of up to 72 atoms. The k-meshes have 8 to 16 points.", "The Curie–Weiss temperature is much rougher than an ordering temperature, and can have the wrong sign where couplings compete.", "A coupling's neighbours are the number of such pairs that an atom of its first site has, on average.", "With a U the couplings and magnons may still be too strong. Classical spins order too low, which can hide that in the temperature.", "The remaining notes are on the crystal's structure and ground state.", "The crystal's structure is within 0.1 Å of space group P-31c.", "In our tests on five chlorides and bromides, the gap in r²SCAN with a U was up to 1.5 eV too narrow. We have tested no fluoride, whose gap may be several eV too narrow.", "r²SCAN+U can choose the wrong magnetic order, or give one to a crystal that really has none.", "With a U, an order of the d orbitals can distort a crystal far more than it really does."], "caution": "Some of these results are doubtful; see the notes after them.", "values": {"neel_temperature_K": 5.1, "mean_field_temperature_K": 14, "curie_weiss_temperature_K": 0.057, "model_keeps_the_order": null, "magnon_bandwidth_meV": null, "mean_spins_with_what_they_induce_μB": {"Ti": 1.0, "V": 3.0}, "chief_couplings": [{"pair": "Ti–V", "distance_Å": 3.17, "neighbours": 2, "spins": "parallel", "J_meV": 0.92}, {"pair": "Ti–V", "distance_Å": 3.19, "neighbours": 1, "spins": "opposed", "J_meV": -1.78}, {"pair": "Ti–V", "distance_Å": 5.83, "neighbours": 2, "spins": "opposed", "J_meV": 0.01}, {"pair": "V–V", "distance_Å": 5.51, "neighbours": 4, "spins": "opposed", "J_meV": -0.01}]}, "structure": {"cell": {"a": 5.479, "b": 9.568, "c": 11.656, "beta": 90.37}, "sites": [["In", "4a", 0, 0, 0], ["Ti", "4e", 0, 0.3359, 0.25], ["V", "4e", 0, 0.6692, 0.25], ["F", "8f", 0.1275, 0.4949, 0.1596], ["F", "8f", 0.1704, 0.191, 0.1597], ["F", "8f", 0.1913, 0.1818, 0.6567]], "relaxed_in": "r²SCAN+U (U = 1.4 eV on Ti and 1 eV on V)", "starting_structure": "a calculated one from the Alexandria database"}, "ground_state": {"method": "r²SCAN+U", "program": "dft", "energy_above_hull_meV_per_atom": 75, "magnetic_order": "antiferromagnetic"}, "notes_on_the_results": {"notes": ["They are fitted to E = −Σ J e·e over pairs of unit vectors, so a positive J favours parallel spins. There are 7 couplings, out to 5.8 Å, which take in those of longer bonds. Of the couplings, 3 are too small to tell from none, and taken as none. The fit misses the energies by 0.01 meV per spin, where those energies span 3.6 meV per spin.", "All of one atom's couplings add up to: Ti +3.60, V +3.62 meV. In such a sum each counts as positive where it favours this order. In the model, parallel spins lie 1.8 meV per spin above this order, with the structure held.", "Cooled in UppASD, the model ends in another collinear order, 0.01 meV per spin below this order. That gain is 0.6% of the cooled state's energy. In that state the Ti–V pairs at 5.83 Å that are opposed in this order have a mean cosine of +1.00. The gain is under twice what the fit misses its own energies by, so it doesn't show which state is really lower.", "In a classical Monte Carlo (UppASD) the cooled state orders at 5.1 K, against 14 K in mean field. That state isn't the collinear order that was calculated, but is nearly level with it and has no net moment either, so its temperatures are taken for the crystal's. In one direction its order has next to no stiffness, since its layers or chains are hardly coupled or since couplings cancel, and a lone layer or chain of such spins never quite orders. So the Monte Carlo's figure is only an estimate: the temperature at which the order spreads across the finite sample that was simulated, or across one of its layers. Whether and where the real crystal orders would depend on its anisotropy and on quantum fluctuations, which are left out.", "With the same couplings, quantum spins that all had one S would have mean-field and Curie–Weiss temperatures (S + 1)/S times as large as these classical ones. But the model's moments differ in size, and if the real spins do too, no such factor holds.", "The remaining notes are on the crystal's structure and ground state.", "The crystal's relaxation began in space group P-31c with 18 atoms in the primitive cell, and didn't keep that symmetry."]}, "run_times": {"this_property": ["r²SCAN+U single point, 12 runs (spin-polarised): from 11 s (36 atoms, 16 k-points) to 60 s (72 atoms, 8 k-points) on 16 vCPUs (AMD EPYC), summing to 4.9 min.", "UppASD, classical Heisenberg Monte Carlo temperature scan with the model's ground state (8 spins and 28 couplings per cell, supercells of some thousands of spins): 61 s on 16 vCPUs (AMD EPYC).", "Together these used 95 vCPU-minutes."]}}